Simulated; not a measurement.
{"formula": "Zr3FeN", "space_group": "Cmcm", "property": "relaxed structure and formation energy", "method": {"name": "r²SCAN", "program": "dft", "known_error": "On magnetic metals in our tests, it missed measured formation enthalpies by 0.08 eV per atom and volumes by 2% on average. Its competing phases and elements may have used any of our builds. Put on one zero, their energies agreed within 0.13 meV per atom in nine of ten, but about one magnetic run in fifty ended in another state."}, "notes": ["A learned potential took the relaxation's first steps, and DFT finished it. No distortion of lower symmetry was looked for, except any that an order of spins or orbitals brings, so the crystal may be unstable against one.", "The hull is built from a list of measured and predicted phases of these elements, in the same method. Most of those were relaxed by a learned potential and then loosely by DFT, which in a few left the potential's cell as it was.", "In our tests the cohesive energies of 22 transition metals missed by 0.4 eV per atom on average, and a compound carries its elements' errors in proportion.", "The states at the Fermi level are averaged over about 0.1 eV.", "A label such as Zr1 counts that element's sites, in the structure's order.", "Our list of phases has no other structure of this formula, so none was compared.", "r²SCAN can give a metal moments that are too large, or that the real one lacks, and can choose the wrong order."], "structure": {"cell": {"a": 3.324, "b": 11.35, "c": 8.693}, "sites": [["Zr", "4c", 0, 0.0616, 0.25], ["Zr", "8f", 0, 0.3678, 0.0606], ["Fe", "4c", 0, 0.7427, 0.25], ["N", "4a", 0, 0, 0]], "relaxed_in": "r²SCAN", "before_relaxation": {"source": "a calculated one, made by putting other elements into a structure from the Materials Project or the Crystallography Open Database and relaxing it with the learned potential PET-OMat", "space_group": "Cmcm", "cell": {"a": 3.28, "b": 11.256, "c": 8.75}, "sites": [["Zr", "4c", 0, 0.0654, 0.25], ["Zr", "8f", 0, 0.3663, 0.0616], ["Fe", "4c", 0, 0.7457, 0.25], ["N", "4a", 0, 0, 0]]}}, "values": {"formation_energy_eV_per_atom": -0.842, "energy_above_hull_meV_per_atom": 47, "cohesive_energy_eV_per_atom": 6.15, "band_gap_eV": 0.0, "states_at_fermi_level_per_eV_per_atom": 0.68, "unenhanced_sommerfeld_coefficient_mJ_per_K2_per_mol_of_atoms": 1.61, "density_g_per_cm3": 6.96, "volume_Å3_per_atom": 16.4, "magnetic_order": "antiferromagnetic", "kind_of_order_is_decided_in_this_method": true, "net_moment_μB_per_formula_unit": 0.0, "dimensions_of_bonding": 3, "is_polar": false, "nearest_neighbours_Å": {"Zr–N": 2.28, "Zr–Fe": 2.64}, "neighbours": {"Zr1": "2 N at 2.28 Å (144° apart), 2 Fe at 2.64 Å and 10 Zr (4 at 3.21, 4 at 3.27 and 2 at 3.32 Å)", "Zr2": "2 N at 2.30 Å (93° apart), 3 Fe (2 at 2.74 and 1 at 2.98 Å) and 10 Zr at 3.18 to 3.32 Å", "Fe": "8 Zr (2 at 2.64, 4 at 2.74 and 2 at 2.98 Å)", "N": "6 Zr (2 at 2.28 and 4 at 2.30 Å) [NZr₆ octahedron]"}, "shortest_distances_of_other_pairs_Å": {"Fe–Fe": 3.32}, "lowest_mixture_of_other_formulas": [{"formula": "Zr2N", "space_group": "P4_2/mnm", "share_of_atoms": 0.45, "formation_energy_eV_per_atom": -1.38, "structure_is_from": "the Materials Project"}, {"formula": "ZrFe2", "space_group": "Fd-3m", "share_of_atoms": 0.3, "formation_energy_eV_per_atom": -0.199, "structure_is_from": "the Materials Project"}, {"formula": "Zr4N", "space_group": "Cmce", "share_of_atoms": 0.25, "formation_energy_eV_per_atom": -0.83, "structure_is_from": "Alexandria"}], "energy_above_that_mixture_meV_per_atom": 47}, "notes_on_the_results": {"notes": ["The formation energy is relative to ω-Zr (lower in r²SCAN than its usual form), ferromagnetic bcc Fe and N₂ molecules.", "The relaxed crystal is itself among the listed phases, one from Alexandria."]}, "run_times": {"relaxation_and_ground_state": ["The learned potential PET-OMat, first guess at the structure, which DFT may not use (10 atoms): 7 s on 4 vCPUs (AMD EPYC).", "r²SCAN single point, 2 runs (10 atoms, spin-polarised): 8 s (81 k-points) and 49 s (600 k-points) on 4 vCPUs.", "r²SCAN relaxation (10 atoms, 288 k-points, spin-polarised, 6 steps): 27 s on 16 vCPUs (AMD EPYC).", "r²SCAN single point, 4 runs (10 atoms, light settings): from 15 s (288 k-points) to 32 s (288 k-points, spin-polarised) on 4 vCPUs (AMD EPYC), summing to 1.7 min.", "r²SCAN single point, 17 runs (spin-polarised): from 10 s (10 atoms, 324 k-points, light settings) to 47 s (40 atoms, 72 k-points, light settings) on 16 vCPUs (AMD EPYC), summing to 7.5 min.", "r²SCAN relaxation (10 atoms, 288 k-points, spin-polarised, 5 steps): 26 s on 16 vCPUs (AMD EPYC).", "r²SCAN single point with band energies (10 atoms, 600 k-points, bands at 238 k-points, spin-polarised): 42 s on 16 vCPUs (AMD EPYC).", "Together these used 2.6 vCPU-hours."]}}